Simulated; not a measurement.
{"formula": "ZnSb2O6", "space_group": "P4_2/mnm", "property": "relaxed structure and ground state", "method": {"name": "r²SCAN0", "program": "dft", "in_general": "The crystal is relaxed with density functional theory in a plane-wave PAW code, using r²SCAN0, a hybrid of r²SCAN with a quarter of exact exchange, with spin. DFT starts from a learned potential's guess (PET-MAD or PET-OMat) where that lies near the starting structure, and from the starting structure too where the guess goes far. A few collinear magnetic orders are tried wherever a moment survives, and the relaxation keeps the starting symmetry unless such an order lowers it. All this is at 0 K, for perfectly ordered crystals, without zero-point energy, spin–orbit coupling, a Hubbard U or long-range dispersion forces. Here r²SCAN relaxes each crystal first and searches its magnetic orders. r²SCAN0 then relaxes it again on a coarser k-mesh, and its energy is corrected to the usual mesh by the change that r²SCAN shows between the two. In HSE06, where we tested it, that leaves an error of about 2 meV per atom in an insulator, and up to 20 in a metal. Where both functionals give a crystal no moments and a gap of over 0.15 eV, and r²SCAN shows that the coarser mesh displaces its structure, that is corrected in the same way.", "caveats": ["Here k is in the reciprocal axes of the conventional cell. r²SCAN0 is meant for wide gaps. In our tests, those that it put under 5 eV were 0.8 eV too wide on average."]}, "values": {"volume_Å3_per_atom": 11.03, "density_g_per_cm3": 6.77, "formation_energy_eV_per_atom": -1.627, "band_gap_eV": 4.33, "least_direct_gap_eV": 4.33, "magnetic_order": "none"}, "structure": {"cell": {"a": 4.644, "c": 9.205}, "sites": [["Zn", "2a", 0, 0, 0], ["Sb", "4e", 0, 0, 0.3321], ["O", "4f", 0.3123, 0.3123, 0], ["O", "8j", 0.2997, 0.2997, 0.3255]], "relaxed_in": "r²SCAN0", "starting_structure": "a measured one from the Crystallography Open Database", "before_relaxation": {"space_group": "P4_2/mnm", "cell": {"a": 4.664, "c": 9.263}, "sites": [["Zn", "2a", 0, 0, 0], ["Sb", "4e", 0, 0, 0.3322], ["O", "4f", 0.315, 0.315, 0], ["O", "8j", 0.304, 0.304, 0.325]]}}, "measured": ["Measured at an unlisted temperature: a = 4.664 Å and c = 9.263 Å (Ercit et al., The Canadian Mineralogist, 2002; COD 9004697). The relaxed volume is 1.5% smaller. In the measured cell, the relaxed fractional coordinates put every atom within 0.03 Å of its measured place."], "notes_on_the_results": {"notes": ["Relaxed ZnSb₂O₆: space group P4_2/mnm, 18 atoms in the primitive cell, 11.03 Å³ per atom, 6.77 g/cm³", "Neighbours: Zn has 6 O (2 at 2.05 and 4 at 2.08 Å) [ZnO₆ octahedron, angles 79 to 101°]. Sb has 6 O (2 at 1.96, 2 at 1.97 and 2 at 1.98 Å) [SbO₆ octahedron, angles 77 to 99°]. O1 has 2 Sb at 1.98 Å and 1 Zn at 2.05 Å. O2 has 2 Sb at 1.96 and 1.97 Å and 1 Zn at 2.08 Å. The shortest Zn–Sb distance is 3.06 Å and Sb–Sb 3.09 Å.", "Formation energy: −1.627 eV per atom, from hcp Zn (space group P6_3/mmc), rhombohedral Sb (space group R-3m) and O₂ molecules.", "Magnetism: no moments.", "r²SCAN had relaxed the crystal to 11.32 Å³ per atom.", "Band gap (r²SCAN0): 4.33 eV, direct, at Γ. The valence bands are as high at a point near k = (0.43, 0, 0), to within 0.01 eV. On this structure r²SCAN's gap is 1.97 eV, and its least direct gap is 2.02 eV. Here k is in the reciprocal axes of the conventional cell. r²SCAN0 is meant for wide gaps. In our tests, those that it put under 5 eV were 0.8 eV too wide on average."]}, "run_times": {"this_calculation": ["r²SCAN single point, 4 runs (18 atoms): from 10 s (32 k-points) to 18 s (192 k-points) on 4 vCPUs, summing to 61 s.", "r²SCAN relaxation (18 atoms, 75 k-points, 6 steps): 8 s on 4 vCPUs (AMD EPYC).", "r²SCAN0 relaxation (18 atoms, 32 k-points, 6 steps): 32 s on 16 vCPUs (AMD EPYC).", "r²SCAN single point with band energies (18 atoms, 75 k-points, bands at 59 k-points): 5 s on 16 vCPUs (AMD EPYC).", "r²SCAN single point with band energies (18 atoms, 75 k-points, bands at 15 k-points): 8 s on 4 vCPUs (Intel Xeon).", "r²SCAN0 single point with band energies (18 atoms, 75 k-points, bands at 2 k-points): 22 s on 16 vCPUs (AMD EPYC).", "Together these used 21 vCPU-minutes."]}}